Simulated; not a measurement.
{"material": "Pt₅Ga₃ on diamond(110)", "family": "contacts to diamond", "design": {"semiconductor": "diamond", "face": "(110)", "contact": "Pt5Ga3", "termination": null}, "name": "Pt₅Ga₃ on diamond(110)", "semiconductor": "diamond", "semiconductor_face": "(110)", "contact": "Pt5Ga3", "contact_structure": "relaxed from COD 1523253", "contact_space_group": "Cmmm", "spin": "none, so any magnetic order is left out", "terminating_element": null, "segregated_element": null, "method": "Periodic cells of alternating semiconductor and contact, each with two interfaces and its own orientation of the contact, which takes the strain. The learned potential PET-MAD chose each cell's endings and arrangement. Our DFT code then relaxed all but the semiconductor's middle in r²SCAN (PAW, 480 eV). A barrier joins r²SCAN's Fermi level to the bulk's HSE06 band edges through the electrostatic potential in that middle, with spin–orbit coupling in the valence edge. It and the interface energy are means of the cell's two interfaces. The interface energy is against the bulk semiconductor and the strained contact, whose strain energy is the learned potential's, at the chemical potentials given, which are in the middle of any range that is left free, and against the pure element for any added atoms. That with no reservoir has each cell at the potentials that favour it least, of those that the two crystals allow. A relaxation has settled once its forces are under 0.12 eV/Å and the next step promises under 0.03 eV, or once they are under 0.35 eV/Å and two steps have gained under 0.03 eV.", "check_against_measurements": {"summary": "This method failed its comparison with measurements on such contacts. Against published hole barriers of 38 contacts on bare or terminated diamond, it was 0.62 eV off (root mean square), and 0.31 eV too high on average. The difference between two contacts or terminations was 0.66 eV off, which ties with the 0.67 eV of predicting none. Compounds and interface energies are unchecked. That comparison came before terminated faces were made to keep their order, and a rerun of most of those cases was no better. The calculated gap is 5.30 eV, against a measured 5.47 (as quoted by Baumann and Nemanich, Journal of Applied Physics 83, 2072, 1998). So these values are this method's, and aren't known to be a real contact's.", "properties": {}}, "notes": ["every interface is clean and at 0 K; the search lets the outer 3 to 4 Å of each crystal mix, which for a reactive metal can take up most or all of the contact, as that may be only 11 Å thick", "the search is short and can miss the lowest arrangement, and the barriers have no image lowering or band bending", "the k-mesh is shifted to leave out the zone's centre, so states at a band's very edge aren't sampled; a negative barrier means that the Fermi level lies in the band, and its size is rough", "VASP supplied the band edges' small steps from the k-mesh to the true extrema, and the spin–orbit shift"], "electron_barrier_eV": 4.18, "hole_barrier_eV": 1.12, "hse06_band_gap_eV": 5.3, "interface_energy_J_per_m2": 3.75, "interface_energy_with_no_reservoir_J_per_m2": 3.87, "values_are": "means over the cells", "cells_without_a_result": 0, "barrier_standard_error_eV": 0.1, "barrier_standard_error_is": "from the 0.14 eV by which such a contact's cells usually scatter", "chemical_potentials_against_the_elements_eV": {"C": 0.0, "Pt": -0.47, "Ga": -0.78}, "cells": [{"contact_face": "(010)", "contact_strains_percent": [-4.6, -4.9], "area_angstrom2": 53.8, "formula": "C168Ga21Pt32", "electron_barrier_eV": 4.15, "hole_barrier_eV": 1.15, "interface_energy_J_per_m2": 3.71, "k_mesh": [4, 4, 1], "largest_force_eV_per_angstrom": 0.348, "relaxation_settled": true, "thickest_mixed_layer_angstrom": 0.0, "contact_atoms": 53, "contact_atoms_over_3.6_angstrom_from_the_semiconductors": 37, "structure_from_the_learned_potential": {"lattice_angstrom": [[0.0, 7.121, 0.0], [-7.553, 0.0, 0.0], [-2.16, -2.134, 32.877]], "species": ["Pt", "Pt", "Pt", "Pt", "Pt", "Pt", "Ga", "Ga", "Ga", "Ga", "Ga", "Pt", "Pt", "Pt", "Pt", "C", "C", "C", "C", "C", "C", "C", "C", "C", "C", "C", "C", "C", "C", "C", "C", "C", "C", "C", "C", "C", "C", "C", "C", "C", "C", "C", "C", "C", "C", "C", "C", "C", "C", "C", "C", "C", "C", "C", "C", "C", "C", "C", "C", "C", "C", "C", "C", "C", "C", "C", "C", "C", "C", "C", "C", "C", "C", "C", "C", "C", "C", "C", "C", "C", "C", "C", "C", "C", "C", "C", "C", "C", "C", "C", "C", "C", "C", "C", "C", "C", "C", "C", "C", "C", "C", "C", "C", "C", "C", "C", "C", "C", "C", "C", "C", "C", "C", "C", "C", "C", "C", "C", "C", "C", "C", "C", "C", "C", "C", "C", "C", "C", "C", "C", "C", "C", "C", "C", "C", "C", "C", "C", "C", "C", "C", "C", "C", "C", "C", "C", "C", "C", "C", "C", "C", "C", "C", "C", "C", "C", "C", "C", "C", "C", "C", "C", "C", "C", "C", "C", "C", "C", "C", "C", "C", "C", "C", "C", "C", "C", "C", "C", "C", "C", "C", "C", "C", "Ga", "Pt", "Ga", "Pt", "Ga", "Ga", "Pt", "Pt", "Pt", "Pt", "Pt", "Pt", "Ga", "Ga", "Ga", "Ga", "Pt", "Pt", "Pt", "Pt", "Ga", "Ga", "Ga", "Ga", "Pt", "Pt", "Pt", "Pt", "Pt", "Pt", "Ga", "Ga", "Pt", "Pt", "Pt", "Pt", "Ga", "Ga"], "cartesian_positions_angstrom": [[-5.069, 2.503, -12.52], [-1.279, 5.32, -12.361], [-4.997, 5.251, -12.518], [-1.225, 2.367, -12.29], [-3.468, 0.36, -11.877], [-6.588, 0.315, -11.84], [-6.922, 3.9, -11.592], [-3.135, 3.818, -11.599], [-1.26, 0.254, -10.83], [-5.084, 6.356, -10.094], [-5.021, 2.598, -9.972], [-2.764, 5.628, -9.767], [-2.676, 2.08, -9.735], [-7.364, 2.091, -9.739], [-7.451, 5.586, -9.722], [-5.041, 0.128, -8.263], [-5.024, 3.679, -8.255], [-3.717, 4.454, -8.179], [-2.508, 3.54, -8.181], [-3.727, 0.894, -8.166], [-6.347, 0.897, -8.164], [-2.535, 7.089, -8.148], [-1.225, 4.371, -8.167], [-6.333, 4.443, -8.172], [-7.528, 3.521, -8.153], [0.005, 7.1, -8.151], [-1.267, 0.793, -8.143], [-5.034, 6.25, -6.985], [-5.031, 2.686, -6.972], [-3.767, 5.356, -6.939], [-3.764, 1.802, -6.938], [-1.248, 5.322, -6.928], [-6.302, 1.795, -6.929], [-6.299, 5.356, -6.946], [-1.26, 1.765, -6.926], [-2.505, 2.654, -6.913], [-2.511, 6.201, -6.902], [0.0, 6.21, -6.907], [-0.002, 2.639, -6.898], [-5.032, -0.001, -5.683], [-5.033, 3.568, -5.686], [-3.775, 4.449, -5.665], [-6.285, 0.887, -5.659], [-3.777, 0.888, -5.668], [-2.511, 3.557, -5.661], [-1.252, 4.436, -5.658], [-6.29, 4.45, -5.676], [-2.512, 7.119, -5.652], [0.003, 7.12, -5.656], [0.004, 3.554, -5.654], [-1.257, 0.879, -5.655], [-5.036, 6.227, -4.406], [-5.035, 2.677, -4.41], [-6.288, 1.784, -4.403], [-2.521, 2.666, -4.401], [-3.777, 5.343, -4.406], [-6.295, 5.338, -4.412], [-1.26, 5.339, -4.404], [-3.782, 1.78, -4.406], [-2.518, 6.23, -4.394], [-7.549, 2.667, -4.396], [-7.553, 6.229, -4.399], [-1.258, 1.78, -4.4], [0.0, 0.0, -3.147], [-1.259, 4.451, -3.147], [0.0, 3.561, -3.147], [-1.259, 0.89, -3.147], [-5.036, 0.0, -3.147], [-6.294, 4.451, -3.147], [-5.036, 3.561, -3.147], [-6.294, 0.89, -3.147], [-2.518, 0.0, -3.147], [-3.777, 4.451, -3.147], [-2.518, 3.561, -3.147], [-3.777, 0.89, -3.147], [-6.294, 1.78, -1.888], [0.0, 6.231, -1.888], [-6.294, 5.341, -1.888], [0.0, 2.67, -1.888], [-3.777, 1.78, -1.888], [-5.036, 6.231, -1.888], [-3.777, 5.341, -1.888], [-5.036, 2.67, -1.888], [-1.259, 1.78, -1.888], [-2.518, 6.231, -1.888], [-1.259, 5.341, -1.888], [-2.518, 2.67, -1.888], [-5.036, 3.561, -0.629], [-6.294, 0.89, -0.629], [-5.036, 0.0, -0.629], [-6.294, 4.451, -0.629], [-2.518, 3.561, -0.629], [-3.777, 0.89, -0.629], [-2.518, 0.0, -0.629], [-3.777, 4.451, -0.629], [0.0, 3.561, -0.629], [-1.259, 0.89, -0.629], [0.0, 0.0, -0.629], [-1.259, 4.451, -0.629], [-3.777, 5.341, 0.629], [-5.036, 2.67, 0.629], [-3.777, 1.78, 0.629], [-5.036, 6.231, 0.629], [-1.259, 5.341, 0.629], [-2.518, 2.67, 0.629], [-1.259, 1.78, 0.629], [-2.518, 6.231, 0.629], [-6.294, 5.341, 0.629], [-7.553, 2.67, 0.629], [-6.294, 1.78, 0.629], [-7.553, 6.231, 0.629], [-2.518, 0.0, 1.888], [-3.777, 4.451, 1.888], [-2.518, 3.561, 1.888], [-3.777, 0.89, 1.888], [0.0, 0.0, 1.888], [-1.259, 4.451, 1.888], [0.0, 3.561, 1.888], [-1.259, 0.89, 1.888], [-5.036, 0.0, 1.888], [-6.294, 4.451, 1.888], [-5.036, 3.561, 1.888], [-6.294, 0.89, 1.888], [-1.259, 1.78, 3.147], [-2.518, 6.231, 3.147], [-1.259, 5.341, 3.147], [-2.518, 2.67, 3.147], [-6.294, 1.78, 3.147], [-7.553, 6.231, 3.147], [-6.294, 5.341, 3.147], [-7.553, 2.67, 3.147], [-3.777, 1.78, 3.147], [-5.036, 6.231, 3.147], [-3.777, 5.341, 3.147], [-5.036, 2.67, 3.147], [-2.526, 3.565, 4.4], [-1.265, 0.887, 4.391], [-1.265, 4.449, 4.392], [-7.549, 0.01, 4.395], [-2.527, 0.002, 4.403], [-0.003, 3.563, 4.401], [-6.297, 4.451, 4.401], [-6.285, 0.894, 4.407], [-5.037, 3.569, 4.408], [-5.031, 0.003, 4.408], [-3.781, 4.455, 4.415], [-3.78, 0.898, 4.413], [-1.267, 5.342, 5.639], [-0.003, 6.223, 5.642], [-1.257, 1.774, 5.648], [-2.518, 2.67, 5.657], [-0.001, 2.663, 5.656], [-6.299, 1.785, 5.67], [-6.3, 5.343, 5.657], [-2.533, 6.23, 5.662], [-5.036, 2.677, 5.677], [-5.041, 6.241, 5.677], [-3.785, 5.348, 5.689], [-3.773, 1.795, 5.683], [-1.26, 4.427, 6.876], [-1.261, 0.861, 6.89], [-0.007, 7.114, 6.908], [-2.508, 3.571, 6.923], [-0.019, 3.549, 6.919], [-6.313, 4.443, 6.915], [-2.516, 0.016, 6.926], [-6.308, 0.896, 6.938], [-5.043, 0.03, 6.958], [-5.054, 3.584, 6.964], [-3.781, 0.918, 6.979], [-3.774, 4.456, 6.979], [-1.252, 5.297, 8.109], [-1.278, 1.72, 8.139], [-2.464, 2.659, 8.153], [-2.46, 6.21, 8.143], [-0.024, 6.159, 8.135], [-0.058, 2.592, 8.16], [-6.303, 5.359, 8.174], [-5.071, 6.245, 8.183], [-6.307, 1.818, 8.215], [-5.079, 2.71, 8.226], [-3.792, 1.908, 8.263], [-3.779, 5.446, 8.238], [-6.137, 0.285, 9.618], [-1.198, 3.769, 9.659], [-6.037, 4.008, 9.695], [-1.299, 0.146, 9.688], [-3.486, 1.146, 10.058], [-3.446, 4.745, 10.094], [-7.154, 3.453, 11.861], [-7.11, 0.087, 11.87], [-5.118, 5.32, 11.789], [-3.35, 3.138, 12.087], [-1.631, 5.39, 11.795], [-3.413, 7.433, 12.351], [-1.354, 1.739, 11.726], [-5.408, 1.79, 12.156], [-7.222, 5.276, 13.59], [-3.353, 5.256, 13.778], [-1.345, 7.084, 14.18], [-5.46, 6.949, 14.212], [-1.393, 3.497, 14.162], [-5.391, 3.554, 14.169], [-7.149, 1.732, 14.576], [-3.386, 1.746, 14.468], [-1.399, 5.296, 16.246], [-5.405, 5.302, 16.318], [-7.186, 6.99, 16.448], [-3.403, 6.72, 16.109], [-1.697, 1.736, 16.442], [-5.109, 1.728, 16.39], [-7.179, 3.604, 16.392], [-3.403, 3.872, 16.108], [-7.204, 1.757, 18.226], [-3.396, 1.726, 18.39], [-1.601, 3.734, 18.377], [-5.213, 3.698, 18.362], [-1.624, 6.864, 18.379], [-5.207, 6.923, 18.404], [-7.182, 5.301, 18.889], [-3.431, 5.292, 19.113]]}, "structure_relaxed_in_r2scan": {"lattice_angstrom": [[0.0, 7.121, 0.0], [-7.553, 0.0, 0.0], [-2.192, -2.104, 32.834]], "species": ["Pt", "Pt", "Pt", "Pt", "Pt", "Pt", "Ga", "Ga", "Ga", "Ga", "Ga", "Pt", "Pt", "Pt", "Pt", "C", "C", "C", "C", "C", "C", "C", "C", "C", "C", "C", "C", "C", "C", "C", "C", "C", "C", "C", "C", "C", "C", "C", "C", "C", "C", "C", "C", "C", "C", "C", "C", "C", "C", "C", "C", "C", "C", "C", "C", "C", "C", "C", "C", "C", "C", "C", "C", "C", "C", "C", "C", "C", "C", "C", "C", "C", "C", "C", "C", "C", "C", "C", "C", "C", "C", "C", "C", "C", "C", "C", "C", "C", "C", "C", "C", "C", "C", "C", "C", "C", "C", "C", "C", "C", "C", "C", "C", "C", "C", "C", "C", "C", "C", "C", "C", "C", "C", "C", "C", "C", "C", "C", "C", "C", "C", "C", "C", "C", "C", "C", "C", "C", "C", "C", "C", "C", "C", "C", "C", "C", "C", "C", "C", "C", "C", "C", "C", "C", "C", "C", "C", "C", "C", "C", "C", "C", "C", "C", "C", "C", "C", "C", "C", "C", "C", "C", "C", "C", "C", "C", "C", "C", "C", "C", "C", "C", "C", "C", "C", "C", "C", "C", "C", "C", "C", "C", "C", "Ga", "Pt", "Ga", "Pt", "Ga", "Ga", "Pt", "Pt", "Pt", "Pt", "Pt", "Pt", "Ga", "Ga", "Ga", "Ga", "Pt", "Pt", "Pt", "Pt", "Ga", "Ga", "Ga", "Ga", "Pt", "Pt", "Pt", "Pt", "Pt", "Pt", "Ga", "Ga", "Pt", "Pt", "Pt", "Pt", "Ga", "Ga"], "cartesian_positions_angstrom": [[-5.003, 2.474, -12.451], [-1.235, 5.298, -12.34], [-4.932, 5.224, -12.424], [-1.156, 2.362, -12.31], [-3.328, 0.321, -12.057], [-6.582, 0.285, -11.922], [-6.869, 3.892, -11.612], [-3.068, 3.776, -11.59], [-1.21, 0.243, -10.806], [-5.153, 6.376, -10.073], [-4.998, 2.608, -9.918], [-2.835, 5.656, -9.826], [-2.647, 2.04, -9.746], [-7.355, 2.111, -9.765], [-7.518, 5.52, -9.698], [-5.058, 0.128, -8.25], [-5.02, 3.686, -8.234], [-3.716, 4.464, -8.183], [-2.502, 3.558, -8.187], [-3.746, 0.89, -8.152], [-6.361, 0.896, -8.156], [-2.549, 7.097, -8.145], [-1.208, 4.378, -8.156], [-6.326, 4.434, -8.141], [-7.525, 3.525, -8.131], [-0.012, 7.099, -8.139], [-1.28, 0.807, -8.14], [-5.042, 6.255, -6.972], [-5.029, 2.69, -6.962], [-3.771, 5.356, -6.939], [-3.763, 1.803, -6.937], [-1.251, 5.327, -6.924], [-6.308, 1.796, -6.927], [-6.3, 5.353, -6.932], [-1.264, 1.763, -6.921], [-2.504, 2.664, -6.918], [-2.519, 6.201, -6.915], [0.001, 6.208, -6.902], [-0.006, 2.639, -6.897], [-5.033, -0.002, -5.678], [-5.037, 3.564, -5.684], [-3.781, 4.445, -5.673], [-6.282, 0.887, -5.672], [-3.78, 0.888, -5.672], [-2.512, 3.561, -5.662], [-1.252, 4.438, -5.662], [-6.291, 4.447, -5.664], [-2.519, 7.11, -5.661], [0.004, 7.121, -5.661], [0.001, 3.548, -5.65], [-1.263, 0.875, -5.658], [-5.037, 6.224, -4.412], [-5.033, 2.672, -4.414], [-6.287, 1.776, -4.412], [-2.52, 2.67, -4.401], [-3.777, 5.34, -4.415], [-6.299, 5.341, -4.407], [-1.255, 5.336, -4.407], [-3.777, 1.78, -4.411], [-2.515, 6.224, -4.399], [-7.55, 2.66, -4.396], [-7.555, 6.232, -4.402], [-1.263, 1.779, -4.407], [0.0, 0.0, -3.147], [-1.259, 4.451, -3.147], [0.0, 3.561, -3.147], [-1.259, 0.89, -3.147], [-5.036, 0.0, -3.147], [-6.294, 4.451, -3.147], [-5.036, 3.561, -3.147], [-6.294, 0.89, -3.147], [-2.518, 0.0, -3.147], [-3.777, 4.451, -3.147], [-2.518, 3.561, -3.147], [-3.777, 0.89, -3.147], [-6.294, 1.78, -1.888], [0.0, 6.231, -1.888], [-6.294, 5.341, -1.888], [0.0, 2.67, -1.888], [-3.777, 1.78, -1.888], [-5.036, 6.231, -1.888], [-3.777, 5.341, -1.888], [-5.036, 2.67, -1.888], [-1.259, 1.78, -1.888], [-2.518, 6.231, -1.888], [-1.259, 5.341, -1.888], [-2.518, 2.67, -1.888], [-5.036, 3.561, -0.629], [-6.294, 0.89, -0.629], [-5.036, 0.0, -0.629], [-6.294, 4.451, -0.629], [-2.518, 3.561, -0.629], [-3.777, 0.89, -0.629], [-2.518, 0.0, -0.629], [-3.777, 4.451, -0.629], [0.0, 3.561, -0.629], [-1.259, 0.89, -0.629], [0.0, 0.0, -0.629], [-1.259, 4.451, -0.629], [-3.777, 5.341, 0.629], [-5.036, 2.67, 0.629], [-3.777, 1.78, 0.629], [-5.036, 6.231, 0.629], [-1.259, 5.341, 0.629], [-2.518, 2.67, 0.629], [-1.259, 1.78, 0.629], [-2.518, 6.231, 0.629], [-6.294, 5.341, 0.629], [-7.553, 2.67, 0.629], [-6.294, 1.78, 0.629], [-7.553, 6.231, 0.629], [-2.518, 0.0, 1.888], [-3.777, 4.451, 1.888], [-2.518, 3.561, 1.888], [-3.777, 0.89, 1.888], [0.0, 0.0, 1.888], [-1.259, 4.451, 1.888], [0.0, 3.561, 1.888], [-1.259, 0.89, 1.888], [-5.036, 0.0, 1.888], [-6.294, 4.451, 1.888], [-5.036, 3.561, 1.888], [-6.294, 0.89, 1.888], [-1.259, 1.78, 3.147], [-2.518, 6.231, 3.147], [-1.259, 5.341, 3.147], [-2.518, 2.67, 3.147], [-6.294, 1.78, 3.147], [-7.553, 6.231, 3.147], [-6.294, 5.341, 3.147], [-7.553, 2.67, 3.147], [-3.777, 1.78, 3.147], [-5.036, 6.231, 3.147], [-3.777, 5.341, 3.147], [-5.036, 2.67, 3.147], [-2.518, 3.564, 4.405], [-1.26, 0.882, 4.4], [-1.26, 4.451, 4.401], [-7.55, 0.0, 4.407], [-2.523, -0.001, 4.405], [-0.002, 3.556, 4.407], [-6.292, 4.445, 4.406], [-6.289, 0.889, 4.408], [-5.034, 3.558, 4.413], [-5.033, -0.002, 4.409], [-3.78, 4.454, 4.414], [-3.781, 0.89, 4.411], [-1.26, 5.34, 5.65], [0.003, 6.217, 5.657], [-1.26, 1.767, 5.655], [-2.515, 2.668, 5.662], [-0.002, 2.658, 5.661], [-6.298, 1.781, 5.67], [-6.295, 5.34, 5.665], [-2.527, 6.225, 5.664], [-5.037, 2.674, 5.681], [-5.034, 6.235, 5.677], [-3.778, 5.34, 5.688], [-3.772, 1.787, 5.677], [-1.258, 4.416, 6.888], [-1.265, 0.852, 6.898], [-0.004, 7.119, 6.916], [-2.51, 3.564, 6.93], [-0.013, 3.545, 6.92], [-6.308, 4.455, 6.931], [-2.516, 0.009, 6.92], [-6.302, 0.906, 6.934], [-5.034, 0.031, 6.954], [-5.05, 3.586, 6.958], [-3.779, 0.923, 6.95], [-3.775, 4.454, 6.968], [-1.251, 5.295, 8.113], [-1.281, 1.726, 8.127], [-2.468, 2.639, 8.162], [-2.457, 6.202, 8.141], [-0.032, 6.173, 8.142], [-0.067, 2.605, 8.16], [-6.29, 5.386, 8.201], [-5.033, 6.248, 8.178], [-6.32, 1.82, 8.198], [-5.082, 2.704, 8.218], [-3.79, 1.89, 8.238], [-3.758, 5.418, 8.22], [-6.32, 0.359, 9.617], [-1.143, 3.757, 9.702], [-6.014, 4.036, 9.689], [-1.338, 0.104, 9.775], [-3.759, 0.614, 9.744], [-3.456, 4.571, 10.047], [-7.077, 3.514, 11.87], [-7.123, 0.199, 11.901], [-5.06, 5.412, 11.747], [-3.342, 3.274, 12.265], [-1.609, 5.408, 11.885], [-3.317, 7.54, 12.109], [-1.369, 1.905, 11.668], [-5.328, 1.844, 12.114], [-7.194, 5.385, 13.555], [-3.299, 5.36, 13.82], [-1.357, 7.211, 14.134], [-5.327, 6.982, 14.145], [-1.246, 3.482, 14.157], [-5.418, 3.702, 14.214], [-7.023, 1.748, 14.483], [-3.333, 1.804, 14.41], [-1.289, 5.318, 16.146], [-5.415, 5.314, 16.326], [-7.138, 7.11, 16.349], [-3.363, 6.696, 16.123], [-1.745, 1.747, 16.476], [-4.995, 1.749, 16.326], [-7.145, 3.529, 16.416], [-3.342, 3.924, 16.09], [-7.275, 1.744, 18.254], [-3.358, 1.717, 18.39], [-1.575, 3.78, 18.361], [-5.193, 3.633, 18.35], [-1.546, 6.781, 18.326], [-5.235, 6.97, 18.368], [-7.139, 5.267, 18.822], [-3.453, 5.31, 19.031]]}}, {"contact_face": "(001)", "contact_strains_percent": [-4.9, -5.9], "area_angstrom2": 53.8, "formula": "C180Ga19Pt32", "electron_barrier_eV": 4.22, "hole_barrier_eV": 1.08, "interface_energy_J_per_m2": 3.79, "rough_electron_barriers_at_the_semiconductors_upper_and_lower_faces_from_the_field_in_its_middle_eV": [4.34, 4.09], "k_mesh": [4, 4, 1], "largest_force_eV_per_angstrom": 0.334, "relaxation_settled": true, "thickest_mixed_layer_angstrom": 0.0, "contact_atoms": 51, "contact_atoms_over_3.6_angstrom_from_the_semiconductors": 38, "structure_from_the_learned_potential": {"lattice_angstrom": [[0.0, 7.121, 0.0], [-7.553, 0.0, 0.0], [1.363, 3.637, 33.756]], "species": ["Pt", "Pt", "Ga", "Ga", "Ga", "Ga", "Pt", "Pt", "Pt", "Pt", "Ga", "Ga", "Pt", "Pt", "C", "C", "C", "C", "C", "C", "C", "C", "C", "C", "C", "C", "C", "C", "C", "C", "C", "C", "C", "C", "C", "C", "C", "C", "C", "C", "C", "C", "C", "C", "C", "C", "C", "C", "C", "C", "C", "C", "C", "C", "C", "C", "C", "C", "C", "C", "C", "C", "C", "C", "C", "C", "C", "C", "C", "C", "C", "C", "C", "C", "C", "C", "C", "C", "C", "C", "C", "C", "C", "C", "C", "C", "C", "C", "C", "C", "C", "C", "C", "C", "C", "C", "C", "C", "C", "C", "C", "C", "C", "C", "C", "C", "C", "C", "C", "C", "C", "C", "C", "C", "C", "C", "C", "C", "C", "C", "C", "C", "C", "C", "C", "C", "C", "C", "C", "C", "C", "C", "C", "C", "C", "C", "C", "C", "C", "C", "C", "C", "C", "C", "C", "C", "C", "C", "C", "C", "C", "C", "C", "C", "C", "C", "C", "C", "C", "C", "C", "C", "C", "C", "C", "C", "C", "C", "C", "C", "C", "C", "C", "C", "C", "C", "C", "C", "C", "C", "C", "C", "C", "C", "C", "C", "C", "C", "C", "C", "C", "C", "C", "C", "Ga", "Pt", "Pt", "Pt", "Pt", "Ga", "Ga", "Pt", "Pt", "Pt", "Ga", "Ga", "Pt", "Pt", "Pt", "Ga", "Ga", "Pt", "Pt", "Pt", "Pt", "Ga", "Ga", "Pt", "Pt", "Pt", "Pt", "Ga", "Ga", "Pt", "Pt", "Ga", "Ga", "Pt", "Pt", "Pt", "Pt"], "cartesian_positions_angstrom": [[-2.519, 5.454, -13.436], [-6.295, 6.125, -13.442], [-4.743, 3.882, -13.043], [-0.97, 0.558, -13.056], [-0.268, 3.94, -13.171], [-4.048, 0.504, -13.18], [-2.534, 2.552, -13.205], [-6.308, 1.889, -13.203], [-0.626, 5.766, -11.422], [-4.408, 5.799, -11.419], [-6.271, 0.56, -11.097], [-2.494, 3.891, -11.099], [-2.523, 0.572, -10.904], [-6.299, 3.872, -10.9], [-3.737, 1.847, -9.489], [-7.515, 2.607, -9.484], [-1.303, 1.838, -9.487], [-5.085, 2.605, -9.484], [-2.517, 2.724, -9.43], [-6.301, 1.721, -9.425], [-7.539, 6.145, -9.377], [-5.05, 6.14, -9.372], [-1.267, 5.431, -9.376], [-3.766, 5.43, -9.372], [-6.297, 5.292, -9.346], [-2.518, 6.275, -9.348], [-7.551, 0.031, -8.206], [-5.039, 0.029, -8.204], [-3.779, 0.919, -8.203], [-1.26, 0.917, -8.199], [-3.772, 4.418, -8.206], [-5.034, 3.53, -8.2], [-0.0, 3.536, -8.2], [-1.261, 4.422, -8.21], [-6.294, 0.876, -8.174], [-2.515, 3.572, -8.178], [-6.291, 4.404, -8.142], [-2.519, 0.046, -8.143], [-3.779, 5.344, -6.932], [-5.036, 6.227, -6.93], [-1.254, 5.342, -6.931], [-7.557, 6.233, -6.929], [-1.252, 1.786, -6.922], [-5.031, 2.664, -6.921], [-0.002, 2.668, -6.924], [-3.779, 1.784, -6.922], [-6.294, 1.776, -6.916], [-2.516, 6.241, -6.91], [-2.516, 2.673, -6.92], [-6.299, 5.332, -6.914], [-3.776, 4.453, -5.67], [-6.294, 0.89, -5.659], [-1.256, 4.455, -5.664], [-5.036, -0.004, -5.666], [-1.258, 0.888, -5.666], [0.002, 3.563, -5.666], [-5.033, 3.56, -5.663], [0.001, -0.001, -5.665], [-3.78, 0.888, -5.664], [-2.518, 7.12, -5.653], [-2.515, 3.564, -5.666], [-6.291, 4.455, -5.656], [-6.291, 1.782, -4.402], [-7.552, 2.67, -4.409], [-3.778, 5.34, -4.407], [-3.772, 1.78, -4.406], [-1.257, 1.781, -4.408], [-5.034, 6.231, -4.404], [-5.03, 2.668, -4.406], [-2.514, 2.674, -4.407], [-1.26, 5.343, -4.402], [-2.519, 6.23, -4.402], [-0.001, 6.231, -4.404], [-6.294, 5.343, -4.4], [0.0, 0.0, -3.147], [-1.259, 4.451, -3.147], [0.0, 3.561, -3.147], [-1.259, 0.89, -3.147], [-5.036, 0.0, -3.147], [-6.294, 4.451, -3.147], [-5.036, 3.561, -3.147], [-6.294, 0.89, -3.147], [-2.518, 0.0, -3.147], [-3.777, 4.451, -3.147], [-2.518, 3.561, -3.147], [-3.777, 0.89, -3.147], [-6.294, 1.78, -1.888], [0.0, 6.231, -1.888], [-6.294, 5.341, -1.888], [0.0, 2.67, -1.888], [-3.777, 1.78, -1.888], [-5.036, 6.231, -1.888], [-3.777, 5.341, -1.888], [-5.036, 2.67, -1.888], [-1.259, 1.78, -1.888], [-2.518, 6.231, -1.888], [-1.259, 5.341, -1.888], [-2.518, 2.67, -1.888], [-5.036, 3.561, -0.629], [-6.294, 0.89, -0.629], [-5.036, 0.0, -0.629], [-6.294, 4.451, -0.629], [-2.518, 3.561, -0.629], [-3.777, 0.89, -0.629], [-2.518, 0.0, -0.629], [-3.777, 4.451, -0.629], [0.0, 3.561, -0.629], [-1.259, 0.89, -0.629], [0.0, 0.0, -0.629], [-1.259, 4.451, -0.629], [-3.777, 5.341, 0.629], [-5.036, 2.67, 0.629], [-3.777, 1.78, 0.629], [-5.036, 6.231, 0.629], [-1.259, 5.341, 0.629], [-2.518, 2.67, 0.629], [-1.259, 1.78, 0.629], [-2.518, 6.231, 0.629], [-6.294, 5.341, 0.629], [-7.553, 2.67, 0.629], [-6.294, 1.78, 0.629], [-7.553, 6.231, 0.629], [-2.518, 0.0, 1.888], [-3.777, 4.451, 1.888], [-2.518, 3.561, 1.888], [-3.777, 0.89, 1.888], [0.0, 0.0, 1.888], [-1.259, 4.451, 1.888], [0.0, 3.561, 1.888], [-1.259, 0.89, 1.888], [-5.036, 0.0, 1.888], [-6.294, 4.451, 1.888], [-5.036, 3.561, 1.888], [-6.294, 0.89, 1.888], [-1.259, 1.78, 3.147], [-2.518, 6.231, 3.147], [-1.259, 5.341, 3.147], [-2.518, 2.67, 3.147], [-6.294, 1.78, 3.147], [-7.553, 6.231, 3.147], [-6.294, 5.341, 3.147], [-7.553, 2.67, 3.147], [-3.777, 1.78, 3.147], [-5.036, 6.231, 3.147], [-3.777, 5.341, 3.147], [-5.036, 2.67, 3.147], [-6.288, 4.452, 4.405], [-5.036, 0.004, 4.399], [-3.773, 4.454, 4.411], [0.006, 3.565, 4.407], [-2.516, 0.006, 4.407], [-5.031, 3.563, 4.399], [-1.255, 0.892, 4.41], [-1.258, 4.447, 4.397], [-6.296, 0.892, 4.408], [-7.552, 0.001, 4.407], [-2.518, 3.561, 4.408], [-3.776, 0.892, 4.409], [-5.032, 6.248, 5.655], [-6.295, 5.352, 5.66], [-3.772, 5.346, 5.671], [-2.517, 6.23, 5.665], [-7.543, 2.673, 5.668], [-1.246, 1.772, 5.67], [-5.038, 2.679, 5.653], [-6.299, 1.784, 5.668], [-1.256, 5.328, 5.654], [-7.552, 6.23, 5.668], [-2.512, 2.664, 5.667], [-3.772, 1.793, 5.665], [-1.246, 4.415, 6.897], [-5.038, 0.046, 6.902], [-5.045, 3.581, 6.897], [-1.256, 0.854, 6.921], [-6.283, 4.463, 6.926], [-6.3, 0.901, 6.946], [-7.541, 3.554, 6.946], [-3.782, 4.422, 6.943], [0.008, 7.105, 6.948], [-2.519, 0.014, 6.953], [-3.778, 0.916, 6.938], [-2.512, 3.54, 6.946], [-3.794, 5.424, 8.113], [-2.497, 6.118, 8.126], [-5.029, 6.288, 8.127], [-1.237, 5.29, 8.129], [-5.076, 2.74, 8.157], [-1.256, 1.725, 8.161], [-6.266, 1.838, 8.223], [-0.05, 2.607, 8.209], [-6.235, 5.389, 8.194], [0.0, 6.171, 8.231], [-2.48, 2.591, 8.213], [-3.837, 1.872, 8.205], [-0.765, 0.386, 9.678], [-1.319, 3.848, 9.67], [-4.945, 0.654, 9.67], [-5.297, 4.153, 9.68], [-3.032, 5.913, 10.154], [-7.047, 4.123, 11.394], [-3.196, 0.808, 11.574], [-0.969, 1.945, 11.802], [-4.928, 2.604, 11.9], [-1.026, 6.207, 11.97], [-6.4, 0.481, 11.76], [-2.75, 3.947, 11.791], [-4.94, 5.549, 12.049], [-4.416, 0.508, 13.808], [-0.655, 4.036, 13.662], [-5.194, 4.031, 14.04], [-1.421, 0.541, 14.024], [-2.924, 2.656, 14.114], [-6.735, 6.178, 14.097], [-6.716, 1.91, 14.104], [-2.908, 5.488, 14.096], [-7.192, 4.066, 16.017], [-3.374, 0.518, 16.1], [-4.934, 2.622, 16.229], [-1.14, 6.177, 16.203], [-4.935, 5.544, 16.189], [-1.148, 1.966, 16.228], [-2.667, 4.081, 16.2], [-6.443, 0.51, 16.202], [-4.443, 0.507, 18.394], [-0.661, 4.088, 18.366], [-5.306, 4.13, 18.308], [-1.516, 0.467, 18.328], [-2.967, 2.66, 18.317], [-6.75, 6.257, 18.352], [-6.746, 1.931, 18.322], [-2.975, 5.46, 18.333]]}, "structure_relaxed_in_r2scan": {"lattice_angstrom": [[0.0, 7.121, 0.0], [-7.553, 0.0, 0.0], [1.452, 3.708, 33.768]], "species": ["Pt", "Pt", "Ga", "Ga", "Ga", "Ga", "Pt", "Pt", "Pt", "Pt", "Ga", "Ga", "Pt", "Pt", "C", "C", "C", "C", "C", "C", "C", "C", "C", "C", "C", "C", "C", "C", "C", "C", "C", "C", "C", "C", "C", "C", "C", "C", "C", "C", "C", "C", "C", "C", "C", "C", "C", "C", "C", "C", "C", "C", "C", "C", "C", "C", "C", "C", "C", "C", "C", "C", "C", "C", "C", "C", "C", "C", "C", "C", "C", "C", "C", "C", "C", "C", "C", "C", "C", "C", "C", "C", "C", "C", "C", "C", "C", "C", "C", "C", "C", "C", "C", "C", "C", "C", "C", "C", "C", "C", "C", "C", "C", "C", "C", "C", "C", "C", "C", "C", "C", "C", "C", "C", "C", "C", "C", "C", "C", "C", "C", "C", "C", "C", "C", "C", "C", "C", "C", "C", "C", "C", "C", "C", "C", "C", "C", "C", "C", "C", "C", "C", "C", "C", "C", "C", "C", "C", "C", "C", "C", "C", "C", "C", "C", "C", "C", "C", "C", "C", "C", "C", "C", "C", "C", "C", "C", "C", "C", "C", "C", "C", "C", "C", "C", "C", "C", "C", "C", "C", "C", "C", "C", "C", "C", "C", "C", "C", "C", "C", "C", "C", "C", "C", "Ga", "Pt", "Pt", "Pt", "Pt", "Ga", "Ga", "Pt", "Pt", "Pt", "Ga", "Ga", "Pt", "Pt", "Pt", "Ga", "Ga", "Pt", "Pt", "Pt", "Pt", "Ga", "Ga", "Pt", "Pt", "Pt", "Pt", "Ga", "Ga", "Pt", "Pt", "Ga", "Ga", "Pt", "Pt", "Pt", "Pt"], "cartesian_positions_angstrom": [[-2.54, 5.437, -13.447], [-6.299, 6.171, -13.448], [-4.676, 3.765, -12.935], [-0.979, 0.542, -13.08], [-0.24, 3.916, -13.178], [-4.022, 0.522, -13.199], [-2.471, 2.546, -13.254], [-6.312, 1.858, -13.226], [-0.63, 5.756, -11.44], [-4.407, 5.808, -11.435], [-6.274, 0.566, -11.104], [-2.453, 3.864, -11.126], [-2.515, 0.595, -10.914], [-6.292, 3.85, -10.904], [-3.735, 1.846, -9.481], [-7.515, 2.604, -9.478], [-1.298, 1.843, -9.478], [-5.073, 2.605, -9.478], [-2.516, 2.728, -9.426], [-6.294, 1.726, -9.422], [-7.54, 6.136, -9.383], [-5.049, 6.137, -9.376], [-1.271, 5.436, -9.384], [-3.762, 5.442, -9.378], [-6.296, 5.281, -9.346], [-2.515, 6.297, -9.35], [-7.546, 0.017, -8.216], [-5.041, 0.026, -8.215], [-3.779, 0.92, -8.209], [-1.248, 0.918, -8.211], [-3.775, 4.427, -8.217], [-5.036, 3.53, -8.21], [-0.0, 3.531, -8.209], [-1.257, 4.43, -8.217], [-6.297, 0.872, -8.183], [-2.514, 3.587, -8.19], [-6.294, 4.402, -8.15], [-2.514, 0.056, -8.155], [-3.779, 5.349, -6.939], [-5.037, 6.229, -6.938], [-1.257, 5.34, -6.936], [-7.558, 6.227, -6.935], [-1.257, 1.787, -6.931], [-5.031, 2.662, -6.929], [-0.003, 2.658, -6.933], [-3.776, 1.792, -6.929], [-6.292, 1.771, -6.927], [-2.514, 6.245, -6.923], [-2.515, 2.684, -6.933], [-6.297, 5.328, -6.916], [-3.776, 4.451, -5.676], [-6.293, 0.884, -5.671], [-1.261, 4.447, -5.672], [-5.027, 0.002, -5.674], [-1.264, 0.889, -5.672], [-0.0, 3.56, -5.677], [-5.033, 3.558, -5.669], [-0.003, -0.0, -5.671], [-3.772, 0.898, -5.667], [-2.521, 7.116, -5.657], [-2.519, 3.557, -5.665], [-6.293, 4.45, -5.657], [-6.297, 1.773, -4.411], [-7.549, 2.675, -4.412], [-3.779, 5.338, -4.41], [-3.779, 1.786, -4.404], [-1.251, 1.779, -4.41], [-5.035, 6.234, -4.41], [-5.042, 2.669, -4.406], [-2.513, 2.667, -4.404], [-1.257, 5.338, -4.41], [-2.518, 6.228, -4.4], [0.0, 6.232, -4.407], [-6.293, 5.339, -4.403], [0.0, 0.0, -3.147], [-1.259, 4.451, -3.147], [0.0, 3.561, -3.147], [-1.259, 0.89, -3.147], [-5.036, 0.0, -3.147], [-6.294, 4.451, -3.147], [-5.036, 3.561, -3.147], [-6.294, 0.89, -3.147], [-2.518, 0.0, -3.147], [-3.777, 4.451, -3.147], [-2.518, 3.561, -3.147], [-3.777, 0.89, -3.147], [-6.294, 1.78, -1.888], [0.0, 6.231, -1.888], [-6.294, 5.341, -1.888], [0.0, 2.67, -1.888], [-3.777, 1.78, -1.888], [-5.036, 6.231, -1.888], [-3.777, 5.341, -1.888], [-5.036, 2.67, -1.888], [-1.259, 1.78, -1.888], [-2.518, 6.231, -1.888], [-1.259, 5.341, -1.888], [-2.518, 2.67, -1.888], [-5.036, 3.561, -0.629], [-6.294, 0.89, -0.629], [-5.036, 0.0, -0.629], [-6.294, 4.451, -0.629], [-2.518, 3.561, -0.629], [-3.777, 0.89, -0.629], [-2.518, 0.0, -0.629], [-3.777, 4.451, -0.629], [0.0, 3.561, -0.629], [-1.259, 0.89, -0.629], [0.0, 0.0, -0.629], [-1.259, 4.451, -0.629], [-3.777, 5.341, 0.629], [-5.036, 2.67, 0.629], [-3.777, 1.78, 0.629], [-5.036, 6.231, 0.629], [-1.259, 5.341, 0.629], [-2.518, 2.67, 0.629], [-1.259, 1.78, 0.629], [-2.518, 6.231, 0.629], [-6.294, 5.341, 0.629], [-7.553, 2.67, 0.629], [-6.294, 1.78, 0.629], [-7.553, 6.231, 0.629], [-2.518, 0.0, 1.888], [-3.777, 4.451, 1.888], [-2.518, 3.561, 1.888], [-3.777, 0.89, 1.888], [0.0, 0.0, 1.888], [-1.259, 4.451, 1.888], [0.0, 3.561, 1.888], [-1.259, 0.89, 1.888], [-5.036, 0.0, 1.888], [-6.294, 4.451, 1.888], [-5.036, 3.561, 1.888], [-6.294, 0.89, 1.888], [-1.259, 1.78, 3.147], [-2.518, 6.231, 3.147], [-1.259, 5.341, 3.147], [-2.518, 2.67, 3.147], [-6.294, 1.78, 3.147], [-7.553, 6.231, 3.147], [-6.294, 5.341, 3.147], [-7.553, 2.67, 3.147], [-3.777, 1.78, 3.147], [-5.036, 6.231, 3.147], [-3.777, 5.341, 3.147], [-5.036, 2.67, 3.147], [-6.301, 4.45, 4.404], [-5.042, -0.002, 4.4], [-3.78, 4.453, 4.404], [-0.004, 3.558, 4.408], [-2.521, -0.003, 4.417], [-5.04, 3.565, 4.394], [-1.262, 0.881, 4.406], [-1.26, 4.449, 4.404], [-6.299, 0.887, 4.406], [-7.556, -0.003, 4.412], [-2.52, 3.564, 4.404], [-3.781, 0.882, 4.4], [-5.043, 6.249, 5.659], [-6.3, 5.35, 5.662], [-3.782, 5.349, 5.658], [-2.524, 6.222, 5.68], [-7.559, 2.663, 5.669], [-1.266, 1.765, 5.67], [-5.044, 2.674, 5.645], [-6.308, 1.788, 5.662], [-1.257, 5.337, 5.663], [-7.551, 6.23, 5.679], [-2.522, 2.663, 5.664], [-3.773, 1.787, 5.652], [-1.258, 4.413, 6.903], [-5.05, 0.06, 6.898], [-5.045, 3.586, 6.878], [-1.262, 0.844, 6.942], [-6.29, 4.46, 6.928], [-6.304, 0.921, 6.946], [-7.547, 3.558, 6.934], [-3.793, 4.435, 6.903], [0.006, 7.109, 6.959], [-2.533, -0.008, 6.979], [-3.784, 0.912, 6.933], [-2.524, 3.543, 6.936], [-3.85, 5.368, 8.108], [-2.537, 6.09, 8.185], [-5.042, 6.299, 8.096], [-1.256, 5.276, 8.14], [-5.045, 2.752, 8.132], [-1.249, 1.753, 8.167], [-6.261, 1.861, 8.218], [-0.043, 2.646, 8.191], [-6.239, 5.405, 8.168], [-0.014, 6.157, 8.237], [-2.49, 2.597, 8.191], [-3.831, 1.864, 8.18], [-0.753, 0.408, 9.685], [-1.282, 3.831, 9.671], [-4.917, 0.657, 9.656], [-4.959, 4.226, 9.641], [-2.896, 6.113, 10.28], [-6.912, 4.214, 11.219], [-3.194, 1.043, 11.562], [-0.909, 1.979, 11.873], [-4.896, 2.787, 11.997], [-0.769, 6.332, 11.98], [-6.268, 0.68, 11.846], [-2.665, 4.069, 11.805], [-4.895, 5.708, 12.088], [-4.373, 0.629, 13.874], [-0.571, 4.145, 13.494], [-5.103, 4.162, 14.087], [-1.375, 0.606, 14.067], [-2.822, 2.741, 14.126], [-6.677, 6.248, 14.2], [-6.709, 2.016, 14.182], [-2.853, 5.591, 14.07], [-7.155, 4.199, 15.934], [-3.322, 0.689, 16.232], [-4.898, 2.724, 16.22], [-1.148, 6.261, 16.209], [-4.819, 5.724, 16.202], [-1.084, 2.091, 16.264], [-2.644, 4.168, 16.196], [-6.431, 0.609, 16.251], [-4.372, 0.568, 18.602], [-0.591, 4.135, 18.337], [-5.199, 4.213, 18.279], [-1.392, 0.541, 18.342], [-2.916, 2.713, 18.308], [-6.664, 6.295, 18.301], [-6.654, 2.013, 18.353], [-2.892, 5.545, 18.322]]}}], "notes_on_the_results": {"notes": ["the search could add or remove atoms at the chemical potentials given, as if from a reservoir, and the interface energy includes what that gained; had the two crystals been their only source, with pure elements left over, the same cells would give 3.87 J/m², or less if those elements reacted in turn"]}, "run_times": ["structure search with the learned potential PET-MAD, 2 runs (221 to 231 atoms): 1,605 s each on 16 vCPUs (AMD EPYC).", "r²SCAN relaxation in our DFT code, 2 runs (221 to 231 atoms): 330 to 881 s each on 16 vCPUs (AMD EPYC).", "r²SCAN single point in our DFT code (221 atoms): 535 s on 16 vCPUs (AMD EPYC).", "r²SCAN single point in our DFT code (231 atoms): 208 s on 16 vCPUs (Intel Xeon)."]}